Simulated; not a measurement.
{"material": "amorphous SiO₂/largely crystalline HfO₂ with an oxide layer of Mo, at 3.6×10¹⁴ cations/cm²", "family": "thinner and thicker dipole layers between amorphous silica and largely crystalline hafnia", "design": {"dopant": "Mo", "codopant": null, "share": 50, "cations": 4}, "added_cations_1e14_per_cm2": {"Mo": 3.63}, "method": "Learned potentials made this structure. NEP89 quenched the two films, and PET-MAD relaxed them, and then, with every mass set to 25 u, melted the middle of the stack at 5000 K, held it at 3200 K for 4.5 ps, cooled it to 1400 K in 9 ps and then to 100 K, and relaxed it. r²SCAN at 500 eV (PAW, Γ point, dipole correction) then relaxed it for up to 12 steps, towards 0.12 eV/Å. Atoms tagged 0 stayed where the potentials put them, and those tagged 2 moved as one body. The undoped stacks' and crystalline oxides' values were calculated beforehand in the DFT code, with the same PAW files. A threshold shift is the vacuum step of a blank, which is the same stack with a layer of HfO₂, less this stack's. The blank's layer has as many cations as this one. What HSE06 adds to the blank is taken from a blank with eight. No cell was tested for whether bonds still join the silica to the hafnia.", "check_against_measurements": "At this dose the method failed its check. With La, Al and Y, mean shifts from the blank were 0.165 V off, where predicting no shift gives 0.166, though the three came out in the measured order. From the stack with no layer, which wasn't the check's zero, they were 0.05 V off. The measured values were interpolated or scaled from other doses, and the other elements and quantities are unchecked at this one. No measured shift was compared for Mo.", "limits": "There is no silicon channel, gate metal or fixed charge, and the layer was put at the interface by hand. The potentials have no explicit long-range electrostatics. PET-MAD's energies favour large dipoles more than r²SCAN's do, so it probably exaggerates differences between layers. The slab's free faces can set its gap. The melt's height is fixed by an assumed volume for each oxide, which the added thickness mostly repeats.", "note": "This is one small glass. Its step scatters from glass to glass by 0.6 to 1.2 V, depending on the layer, so only the mean of many is a prediction. A state's shares are as the DFT code divides it among the atoms, and another division would give other shares.", "zero_of_the_shifts": "The blank only adds HfO₂ to HfO₂, which should shift nothing, yet its vacuum step lies 0.21 ± 0.05 V from that of the stack with no layer, for an unknown cause. So the zero of these shifts is unsure by about that much, and those from the blank were mostly more negative than the measured ones. This layer's mean shift is negative from the blank and positive from the stack with no layer, so the calculation doesn't show which way it moves a threshold.", "r2SCAN": {"vacuum_step_hafnia_less_silica_eV": -2.752, "slab_gap_eV": 2.415, "highest_filled_state_shares": {"O": 0.96, "Si": 0.01, "Hf": 0.03, "Mo": 0.01}, "lowest_empty_state_shares": {"O": 0.35, "Si": 0.0, "Hf": 0.05, "Mo": 0.6}, "threshold_shift_V": 1.835, "largest_force_left_eV_per_angstrom": 0.111, "dopants": {"Mo": {"effective_coordination_number": 3.81, "oxygen_bond_angstrom": 1.764, "share_of_its_oxygens_on_Si": 0.0, "share_of_its_oxygens_on_Hf": 0.69}}, "Si_O_Si_bridges": 47, "oxygens_on_one_Si": 2, "O_O_bonds": 0}, "structure_from_the_learned_potentials": {"cell_angstrom": [10.5, 10.5, 29.0], "elements": "O Si O O O O O O Si Si O O O Si O O O Si O O Si O O O Si Si O Si Si Si Si O O O O O O Si Si O Si O Si O O O O O Si Si O O O Si O O O Si O O Si O Si O O Si Si O O O O O Hf O O O Hf O O O O O O O O O Hf O Hf O O O O O O O Hf O O O O O Hf O Hf O O O Hf O Hf Hf Hf O O O Hf O Hf Hf O O O Hf Hf O Hf O Hf O O Hf O O O Hf O Hf Hf Hf O Hf O O O Mo O O O Mo O O O O Mo O Mo O O O", "tags": "1100001100011111010100011011000110001000100101011100010010010101011010002121112222112222121221221112211112122222121211112112212221221111121221111111111111111111", "positions_angstrom": [[1.425, 3.498, 13.05], [0.785, 1.113, 9.467], [7.84, 9.416, 5.852], [8.157, 5.403, 7.641], [1.144, 0.239, 6.098], [3.814, 4.537, 5.839], [3.119, 9.761, 12.36], [7.007, 0.827, 9.752], [5.002, 1.686, 6.374], [2.759, 5.348, 6.801], [5.724, 2.92, 5.628], [4.761, 1.46, 12.505], [4.745, 10.264, 10.369], [4.571, 10.4, 12.0], [7.409, 5.095, 11.645], [5.912, 6.976, 12.364], [7.448, 3.324, 9.149], [9.025, 5.097, 11.665], [1.737, 1.59, 8.22], [3.718, 4.876, 15.012], [8.158, 5.497, 6.013], [0.932, 2.723, 5.9], [3.029, 6.828, 6.22], [9.359, 4.81, 10.076], [9.701, 8.119, 11.86], [9.995, 9.21, 8.904], [9.693, 8.513, 10.298], [1.524, 2.434, 11.859], [6.322, 9.556, 6.418], [4.019, 7.942, 6.836], [8.679, 4.283, 8.691], [5.278, 5.709, 10.178], [9.792, 6.511, 11.987], [1.177, 5.092, 6.7], [6.14, 9.698, 8.035], [0.122, 8.522, 5.855], [1.263, 1.032, 12.68], [4.744, 5.787, 8.698], [5.435, 4.437, 6.082], [9.903, 0.354, 8.953], [5.87, 5.495, 11.672], [5.652, 0.36, 5.757], [0.051, 3.935, 6.478], [4.96, 4.294, 12.34], [9.838, 3.474, 7.873], [5.309, 2.808, 10.298], [8.956, 8.503, 7.891], [1.536, 10.457, 10.373], [1.58, 10.099, 11.966], [6.322, 2.203, 9.234], [4.578, 7.365, 8.272], [5.369, 8.294, 6.004], [9.338, 4.465, 5.524], [6.692, 8.384, 12.039], [8.583, 6.984, 5.613], [2.973, 9.179, 6.745], [0.553, 2.339, 10.532], [1.333, 9.26, 6.702], [5.412, 1.902, 7.919], [2.972, 2.754, 11.233], [9.041, 8.372, 6.269], [5.759, 9.537, 12.689], [1.845, 1.586, 6.601], [6.78, 8.668, 10.422], [5.596, 4.886, 7.645], [4.516, 2.854, 11.671], [6.167, 9.939, 9.621], [3.397, 1.702, 6.191], [8.244, 8.475, 12.55], [3.217, 5.222, 8.384], [0.969, 8.95, 8.259], [6.674, 5.241, 5.384], [6.407, 7.804, 23.19], [4.085, 8.233, 18.568], [10.363, 6.066, 23.563], [0.668, 2.542, 19.153], [7.884, 9.785, 18.183], [0.675, 5.336, 15.055], [2.305, 9.562, 23.61], [5.11, 9.553, 23.56], [2.624, 4.306, 21.786], [10.404, 4.317, 21.6], [3.881, 2.739, 19.849], [10.281, 7.761, 14.709], [2.306, 6.056, 23.604], [7.88, 0.807, 21.799], [6.406, 0.805, 23.186], [7.552, 9.558, 23.616], [5.41, 4.316, 19.429], [10.41, 0.809, 21.603], [9.876, 7.144, 17.62], [10.356, 2.569, 23.554], [2.629, 0.807, 21.795], [2.103, 4.454, 18.318], [5.16, 7.799, 21.601], [7.882, 7.812, 21.805], [2.918, 6.429, 18.419], [2.508, 6.972, 16.443], [6.606, 0.712, 17.841], [5.153, 4.303, 21.594], [2.3, 2.561, 23.605], [6.705, 5.83, 19.729], [5.608, 1.048, 19.465], [9.135, 9.272, 19.86], [0.079, 3.578, 14.439], [10.412, 7.823, 21.61], [9.399, 4.13, 12.904], [7.876, 4.313, 21.793], [3.744, 6.056, 22.077], [7.547, 2.558, 23.605], [8.994, 6.062, 22.09], [1.156, 4.31, 23.183], [0.409, 4.536, 19.511], [5.159, 0.8, 21.599], [8.329, 9.115, 16.186], [5.109, 6.049, 23.555], [8.018, 5.727, 18.134], [6.553, 2.724, 19.831], [5.739, 7.695, 19.549], [10.453, 7.82, 19.506], [5.105, 2.557, 23.552], [6.84, 0.492, 15.048], [1.669, 0.635, 17.518], [1.162, 7.812, 23.193], [1.156, 0.81, 23.188], [4.196, 2.634, 17.078], [3.745, 9.557, 22.082], [7.552, 6.054, 23.614], [8.989, 2.562, 22.08], [6.708, 4.287, 17.594], [10.362, 9.57, 23.574], [3.74, 2.557, 22.075], [4.131, 6.054, 20.039], [9.476, 4.204, 18.097], [3.429, 9.551, 16.209], [2.591, 2.423, 18.239], [6.349, 9.609, 19.805], [6.402, 4.306, 23.182], [9.993, 2.281, 17.382], [8.998, 9.562, 22.094], [2.63, 7.809, 21.798], [5.162, 4.062, 16.238], [9.021, 2.504, 15.438], [4.511, 5.373, 17.706], [2.567, 7.013, 13.576], [9.161, 7.585, 15.959], [9.362, 0.528, 17.8], [1.561, 8.52, 18.44], [7.814, 1.694, 12.815], [2.361, 6.048, 14.93], [8.09, 6.143, 15.936], [0.497, 8.969, 12.402], [0.983, 2.776, 16.208], [7.243, 7.711, 18.16], [7.451, 1.939, 14.451], [6.258, 3.304, 14.75], [2.795, 9.746, 17.745], [9.321, 6.071, 19.897], [3.732, 0.415, 18.866], [1.381, 6.319, 19.789]]}, "structure_after_r2SCAN": {"cell_angstrom": [10.5, 10.5, 29.0], "elements": "O Si O O O O O O Si Si O O O Si O O O Si O O Si O O O Si Si O Si Si Si Si O O O O O O Si Si O Si O Si O O O O O Si Si O O O Si O O O Si O O Si O Si O O Si Si O O O O O Hf O O O Hf O O O O O O O O O Hf O Hf O O O O O O O Hf O O O O O Hf O Hf O O O Hf O Hf Hf Hf O O O Hf O Hf Hf O O O Hf Hf O Hf O Hf O O Hf O O O Hf O Hf Hf Hf O Hf O O O Mo O O O Mo O O O O Mo O Mo O O O", "tags": "1100001100011111010100011011000110001000100101011100010010010101011010002121112222112222121221221112211112122222121211112112212221221111121221111111111111111111", "positions_angstrom": [[1.328, 3.52, 13.094], [0.769, 1.135, 9.46], [7.84, 9.416, 5.852], [8.157, 5.403, 7.641], [1.144, 0.239, 6.098], [3.814, 4.537, 5.839], [3.067, 9.796, 12.349], [6.956, 0.843, 9.794], [5.002, 1.686, 6.374], [2.759, 5.348, 6.801], [5.724, 2.92, 5.628], [4.642, 1.509, 12.459], [4.68, 10.292, 10.344], [4.502, 10.448, 11.969], [7.369, 5.232, 11.615], [5.812, 7.032, 12.389], [7.448, 3.324, 9.149], [8.977, 5.208, 11.616], [1.737, 1.59, 8.22], [3.442, 5.456, 14.966], [8.158, 5.497, 6.013], [0.932, 2.723, 5.9], [3.029, 6.828, 6.22], [9.342, 4.87, 10.06], [9.623, 8.206, 11.866], [9.995, 9.21, 8.904], [9.644, 8.551, 10.301], [1.473, 2.492, 11.862], [6.322, 9.556, 6.418], [4.019, 7.942, 6.836], [8.679, 4.283, 8.691], [5.233, 5.734, 10.19], [9.753, 6.6, 11.991], [1.177, 5.092, 6.7], [6.14, 9.698, 8.035], [0.122, 8.522, 5.855], [1.253, 1.088, 12.681], [4.744, 5.787, 8.698], [5.435, 4.437, 6.082], [9.903, 0.354, 8.953], [5.814, 5.555, 11.679], [5.652, 0.36, 5.757], [0.051, 3.935, 6.478], [4.943, 4.327, 12.338], [9.838, 3.474, 7.873], [5.254, 2.853, 10.262], [8.956, 8.503, 7.891], [1.513, 10.487, 10.378], [1.532, 10.152, 11.97], [6.3, 2.222, 9.237], [4.578, 7.365, 8.272], [5.369, 8.294, 6.004], [9.338, 4.465, 5.524], [6.599, 8.428, 12.024], [8.583, 6.984, 5.613], [2.973, 9.179, 6.745], [0.515, 2.361, 10.528], [1.333, 9.26, 6.702], [5.412, 1.902, 7.919], [2.9, 2.902, 11.243], [9.041, 8.372, 6.269], [5.701, 9.608, 12.679], [1.845, 1.586, 6.601], [6.692, 8.677, 10.414], [5.596, 4.886, 7.645], [4.461, 2.913, 11.632], [6.112, 9.963, 9.611], [3.397, 1.702, 6.191], [8.15, 8.535, 12.534], [3.217, 5.222, 8.384], [0.969, 8.95, 8.259], [6.674, 5.241, 5.384], [5.83, 8.398, 23.185], [3.562, 8.803, 18.544], [9.786, 6.659, 23.558], [0.166, 3.132, 19.18], [7.323, 10.388, 18.179], [0.452, 5.709, 14.795], [1.728, 10.155, 23.605], [4.532, 10.146, 23.554], [2.046, 4.9, 21.781], [9.827, 4.911, 21.595], [3.349, 3.317, 19.846], [9.8, 8.117, 14.78], [1.728, 6.649, 23.599], [7.302, 1.401, 21.794], [5.828, 1.398, 23.181], [6.974, 10.151, 23.611], [4.861, 4.894, 19.452], [9.833, 1.402, 21.598], [9.372, 7.628, 17.641], [9.778, 3.162, 23.549], [2.052, 1.4, 21.79], [1.589, 5.037, 18.354], [4.583, 8.392, 21.596], [7.305, 8.405, 21.8], [2.391, 6.991, 18.411], [2.011, 7.482, 16.425], [5.99, 1.256, 17.82], [4.576, 4.897, 21.588], [1.722, 3.154, 23.6], [6.159, 6.425, 19.762], [5.034, 1.645, 19.46], [8.585, 9.838, 19.846], [-0.024, 3.85, 14.41], [9.835, 8.416, 21.605], [9.328, 4.228, 12.848], [7.299, 4.906, 21.788], [3.166, 6.649, 22.072], [6.969, 3.151, 23.6], [8.417, 6.655, 22.084], [0.578, 4.903, 23.178], [-0.106, 5.118, 19.525], [4.581, 1.394, 21.593], [8.002, 9.73, 16.262], [4.531, 6.642, 23.55], [7.481, 6.306, 18.183], [6.012, 3.294, 19.86], [5.202, 8.289, 19.552], [9.914, 8.394, 19.511], [4.527, 3.15, 23.547], [6.523, 0.999, 15.043], [1.074, 1.166, 17.543], [0.584, 8.405, 23.188], [0.579, 1.404, 23.183], [3.731, 3.191, 17.103], [3.168, 10.15, 22.077], [6.974, 6.648, 23.609], [8.412, 3.155, 22.075], [6.213, 4.839, 17.68], [9.784, 10.163, 23.569], [3.163, 3.151, 22.07], [3.586, 6.648, 20.04], [8.973, 4.775, 18.092], [2.868, 10.129, 16.204], [2.047, 2.998, 18.16], [5.798, 10.202, 19.816], [5.824, 4.899, 23.176], [9.525, 2.879, 17.409], [8.421, 10.155, 22.089], [2.053, 8.403, 21.793], [4.752, 4.59, 16.277], [8.81, 2.906, 15.38], [4.0, 5.913, 17.719], [2.299, 7.573, 13.573], [8.646, 8.105, 16.012], [8.73, 1.246, 17.95], [1.022, 9.067, 18.435], [7.353, 2.263, 12.808], [2.045, 6.577, 14.889], [7.48, 6.739, 16.002], [0.386, 9.086, 12.425], [0.703, 3.34, 16.376], [6.716, 8.295, 18.173], [7.144, 2.453, 14.474], [5.993, 3.811, 14.914], [2.244, 10.312, 17.746], [8.778, 6.649, 19.91], [3.161, 0.97, 18.885], [0.846, 6.907, 19.802]]}, "run_times": ["melt and quench of 2 cells with the learned potential PET-MAD, 64 runs (160 atoms): 2,015 to 5,347 s each on 4 vCPUs (AMD EPYC, Intel Xeon).", "r²SCAN relaxation, 128 runs (160 atoms): 120 to 696 s each on 16 vCPUs (AMD EPYC, Intel Xeon).", "HSE06 single point, 4 runs (160 atoms): 704 to 788 s each on 16 vCPUs (AMD EPYC, Intel Xeon)."]}